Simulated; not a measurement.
{"formula": "SbTe3", "space_group": "Pmmm", "property": "relaxed structure and formation energy", "method": {"name": "r²SCAN+rVV10", "program": "dft"}, "notes": ["The values with spin–orbit coupling rest on a further run, with no atom moved. All the others leave it out.", "The hull is built from a list of measured and predicted phases of these elements, in the same method. Most of those were relaxed by a learned potential and then loosely by DFT, which in a few left the potential's cell as it was.", "The states at the Fermi level are averaged over about 0.1 eV.", "A label such as Te1 counts that element's sites, in the structure's order.", "The formation energy is relative to rhombohedral Sb and trigonal Te.", "Our list of phases has no other structure of this formula, so none was compared."], "caution": "Some of these results are doubtful; see the notes after them.", "structure": {"cell": {"a": 3.065, "b": 4.308, "c": 9.506}, "sites": [["Sb", "1a", 0, 0, 0], ["Te", "1c", 0, 0, 0.5], ["Te", "2r", 0, 0.5, 0.233]], "relaxed_in": "r²SCAN+rVV10", "before_relaxation": {"source": "a calculated one from the Alexandria database", "space_group": "P2/m", "cell": {"a": 3.154, "b": 4.513, "c": 9.047, "beta": 90.6}, "sites": [["Sb", "1a", 0, 0, 0], ["Te", "1c", 0, 0, 0.5], ["Te", "2n", 0.0011, 0.5, 0.2399]]}}, "values": {"formation_energy_eV_per_atom": 0.032, "energy_above_hull_meV_per_atom": 112, "cohesive_energy_eV_per_atom": 2.55, "band_gap_eV": 0.0, "states_at_fermi_level_per_eV_per_atom": 0.56, "unenhanced_sommerfeld_coefficient_mJ_per_K2_per_mol_of_atoms": 1.32, "density_g_per_cm3": 6.68, "volume_Å3_per_atom": 31.38, "magnetic_order": "none", "formation_energy_with_spin_orbit_eV_per_atom": 0.028, "band_gap_with_spin_orbit_eV": 0.0, "states_at_fermi_level_with_spin_orbit_per_eV_per_atom": 0.55, "dimensions_of_bonding": 3, "is_polar": false, "nearest_neighbours_Å": {"Sb–Sb": 3.06, "Te–Te": 3.06}, "neighbours": {"Sb": "2 Sb at 3.06 Å and 4 Te at 3.09 Å", "Te1": "6 Te (2 at 3.06 and 4 at 3.33 Å)", "Te2": "4 Te (2 at 3.06 and 2 at 3.33 Å) and 2 Sb at 3.09 Å"}, "lowest_mixture_of_other_formulas": [{"formula": "Sb2Te3", "space_group": "R-3m", "share_of_atoms": 0.625, "formation_energy_eV_per_atom": -0.128, "structure_is_from": "the Materials Project"}, {"formula": "Te", "share_of_atoms": 0.375}], "energy_above_that_mixture_meV_per_atom": 112}, "notes_on_the_results": {"notes": ["DFT reaches this structure both by itself and after a learned potential has taken the relaxation's first steps. No distortion of lower symmetry was looked for, except any that an order of spins or orbitals brings, so the crystal may be unstable against one.", "In a separate calculation of its elastic constants at 0 K, a strain lowered the structure's energy, so it came out mechanically unstable. These values are for it undistorted.", "The crystal's relaxation began in space group P2/m with 4 atoms in the primitive cell, and ended within 0.03 Å of the higher symmetry of space group Pmmm.", "Through its 4 Te, Sb shares edges with 2 Sb.", "No moments survive from a start with parallel spins."], "on_the_method": {"known_error": "On compounds with a large volume per atom in our tests, it missed measured formation enthalpies by 0.06 eV per atom and volumes by 1.7% on average. Its competing phases and elements may have used any of our builds. Put on one zero, their energies agreed within 0.13 meV per atom in nine of ten, but about one magnetic run in fifty ended in another state."}}, "run_times": {"relaxation_and_ground_state": ["The learned potential PET-MAD, first guess at the structure, which DFT may not use (4 atoms): 18 s on 4 vCPUs (Intel Xeon).", "r²SCAN+rVV10 single point, 4 runs (4 atoms): from 7 s (72 k-points, spin-polarised) to 10 s (240 k-points, spin-polarised, light settings) on 4 vCPUs (AMD EPYC), summing to 33 s.", "r²SCAN+rVV10 relaxation, 4 runs (4 atoms): from 9 s (288 k-points, 8 steps) to 34 s (1,650 k-points, 7 steps) on 16 vCPUs (AMD EPYC), summing to 64 s.", "r²SCAN+rVV10 relaxation, 2 runs (4 atoms, 112 k-points): 14 s (7 steps) and 15 s (6 steps) on 4 vCPUs (AMD EPYC).", "r²SCAN+rVV10 single point with band energies (4 atoms, 352 k-points, bands at 470 k-points): 7 s on 16 vCPUs (AMD EPYC).", "r²SCAN+rVV10 single point with density of states (4 atoms, 1,300 k-points): 15 s on 16 vCPUs (AMD EPYC).", "r²SCAN+rVV10+SOC single point with density of states (4 atoms, 1,300 k-points): 36 s on 16 vCPUs (AMD EPYC).", "Together these used 38 vCPU-minutes."]}}